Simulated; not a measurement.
{"formula": "Cs2ZnGe3Te8", "space_group": "P2_12_12_1", "property": "relaxed structure and ground state", "method": {"name": "BEEF-vdW", "program": "VASP 6.6.1", "in_general": "The crystal is relaxed with density functional theory in VASP, a plane-wave PAW code, using BEEF-vdW, a nonlocal van der Waals functional that was trained on molecules, solids and surfaces, with spin. DFT starts from a learned potential's guess (PET-MAD or PET-OMat) where that lies near the starting structure, and from the starting structure too where the guess goes far. A few collinear magnetic orders are tried wherever a moment survives, and the relaxation keeps the starting symmetry unless such an order lowers it. All this is at 0 K, for perfectly ordered crystals, without zero-point energy, spin–orbit coupling or a Hubbard U. VASP gives the energies, forces and stresses, and our own optimiser moves the atoms and the cell, with the stress corrected for the finite cutoff.", "caveats": ["Spin–orbit coupling, which is left out, may narrow or close this gap. In our tests on 257 tellurides, pooled over methods from PBE and r²SCAN to hybrids and G₀W₀, it took 0.2 eV off the gap in the median, and up to 0.6."]}, "structure": {"cell": {"a": 8.39, "b": 14.112, "c": 19.325}, "sites": [["Cs", "4a", 0.2454, 0.115, 0.4483], ["Cs", "4a", 0.2573, 0.8072, 0.3492], ["Zn", "4a", 0.0106, 0.0023, 0.1516], ["Ge", "4a", 0.0041, 0.5154, 0.8476], ["Ge", "4a", 0.2387, 0.5603, 0.5206], ["Ge", "4a", 0.2365, 0.5583, 0.1773], ["Te", "4a", 0.0066, 0.8937, 0.5454], ["Te", "4a", 0.0109, 0.8989, 0.7622], ["Te", "4a", 0.0178, 0.1209, 0.2626], ["Te", "4a", 0.0232, 0.1163, 0.038], ["Te", "4a", 0.2408, 0.3744, 0.548], ["Te", "4a", 0.2387, 0.3795, 0.3449], ["Te", "4a", 0.2455, 0.1267, 0.6522], ["Te", "4a", 0.2343, 0.373, 0.1495]], "relaxed_in": "BEEF-vdW", "starting_structure": "a measured one from the Crystallography Open Database", "before_relaxation": {"space_group": "P2_12_12_1", "cell": {"a": 8.134, "b": 13.114, "c": 18.826}, "sites": [["Cs", "4a", 0.2474, 0.1158, 0.4498], ["Cs", "4a", 0.2467, 0.8198, 0.3487], ["Zn", "4a", 0.0118, 0.0002, 0.1543], ["Ge", "4a", 0.004, 0.5141, 0.847], ["Ge", "4a", 0.2366, 0.57, 0.517], ["Ge", "4a", 0.2428, 0.5558, 0.1761], ["Te", "4a", 0.0087, 0.8841, 0.5472], ["Te", "4a", 0.0134, 0.8905, 0.7621], ["Te", "4a", 0.0201, 0.1203, 0.268], ["Te", "4a", 0.0296, 0.1245, 0.0426], ["Te", "4a", 0.2394, 0.3754, 0.5457], ["Te", "4a", 0.2402, 0.3736, 0.3427], ["Te", "4a", 0.2434, 0.1342, 0.6518], ["Te", "4a", 0.2457, 0.3614, 0.1473]]}}, "values": {"volume_Å3_per_atom": 40.86, "density_g_per_cm3": 4.56, "formation_energy_eV_per_atom": -0.435, "band_gap_eV": 0.54, "least_direct_gap_eV": 0.54, "magnetic_order": "none"}, "measured": ["Measured at an unlisted temperature: a = 8.134 Å, b = 13.114 Å and c = 18.826 Å (Morris et al., Chemistry of Materials, 2013; COD 4001808). The relaxed volume is 13.9% larger. In the measured cell, the relaxed fractional coordinates put every atom within 0.19 Å of its measured place. One Cs atom's nearest Cs in the measured crystal lies at 4.32 Å, and in the relaxed one those two lie 4.75 Å apart. Either the calculation or the measurement may be at fault, since published coordinates are often much less sure than the cell."], "notes_on_the_results": {"notes": ["Relaxed Cs₂ZnGe₃Te₈: space group P2_12_12_1, 56 atoms in the primitive cell, 40.86 Å³ per atom, 4.56 g/cm³", "Neighbours: Cs1 has 9 Te at 3.94 to 4.24 Å. Cs2 has 9 Te at 3.92 to 4.51 Å [1 more Te at 4.88 Å]. Zn has 4 Te (3 at 2.72 and 1 at 2.74 Å) [ZnTe₄ tetrahedron, angles 99 to 115°]. Ge1, Ge2 and Ge3 have 4 Te at 2.59 to 2.69 Å [GeTe₄ tetrahedron, angles 99 to 116°]. Te1 and Te5 have 2 Ge at 2.66 to 2.69 Å (81 to 101° apart) and 3 Cs at 4.07 to 4.51 Å. Te2 and Te8 have 2 Ge at 2.65 to 2.69 Å (81 to 100° apart) and 2 Cs at 4.14 to 4.37 Å. Te3 and Te7 have 1 Ge at 2.59 to 2.62 Å, 1 Zn at 2.72 to 2.74 Å (Ge–Te–Zn 97 to 101°) and 2 Cs at 3.92 to 4.11 Å. Te4 has 1 Ge at 2.60 Å, 1 Zn at 2.72 Å (Ge–Te–Zn 98°) and 3 Cs (1 at 4.17, 1 at 4.19 and 1 at 4.23 Å). Te6 has 1 Ge at 2.62 Å, 1 Zn at 2.72 Å (Ge–Te–Zn 106°) and 1 Cs at 4.23 Å. The shortest Ge–Ge distance is 3.46 Å and Zn–Ge 3.98 Å.", "Formation energy: −0.435 eV per atom, from bcc Cs (space group Im-3m), hcp Zn (space group P6_3/mmc), Ge (space group Fd-3m) and trigonal Te (space group P3_121).", "Magnetism: no moments survive from a start with parallel spins.", "Band gap (BEEF-vdW): 0.54 eV, direct, at a point near k = (0, 0.11, 0). Spin–orbit coupling, which is left out, may narrow or close this gap. In our tests on 257 tellurides, pooled over methods from PBE and r²SCAN to hybrids and G₀W₀, it took 0.2 eV off the gap in the median, and up to 0.6. Here k is in the reciprocal axes of the conventional cell."]}, "run_times": {"this_calculation": ["The learned potential PET-MAD, first guess at the structure, which DFT may not use (56 atoms): 23 s on 4 vCPUs (AMD EPYC).", "VASP, BEEF-vdW single point, 2 runs (56 atoms): 19 min (4 k-points, spin-polarised, light settings) and 21 min (16 k-points) on 32 vCPUs (AMD EPYC).", "The learned potential PET-OMat, finite-difference Hessian to precondition DFT's relaxation, 2 runs (56 atoms): 20 to 25 s each on 4 vCPUs (AMD EPYC).", "VASP, BEEF-vdW relaxation, 2 runs (56 atoms): 42 min (12 k-points, 3 steps) and 2.2 h (6 k-points, 10 steps) on 32 vCPUs (AMD EPYC).", "VASP, BEEF-vdW single point with band energies (56 atoms, 12 k-points, bands at 57 k-points): 1.8 h on 32 vCPUs (AMD EPYC).", "Together these used 173 vCPU-hours."]}}